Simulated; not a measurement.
{"formula": "C16H14N2O", "space_group": "P-1", "property": "orbital make-up of the electronic states", "method": {"name": "r²SCAN+rVV10, with Löwdin's projections of the states", "program": "our DFT code", "known_error": "In our tests on 61 crystals, our DFT code and VASP agreed within 0.05 eV on a centre and 1 point on a share nine times in ten, but another choice of orbitals often changes a share by 10 to 60% of itself, and typically moves a centre by 0.1 eV, or by 0.3 for an early metal's d and 0.7 for a metal's p."}, "notes": ["Our DFT code projects the states on free atoms' orbitals, made orthogonal by Löwdin's method, and our own script averages over energy, so counts and shares are approximate.", "A shell's centre is the mean energy of the middle 80% of its filled states, over all its element's atoms, and its marks are the means around their 10% and 90% points. Its count includes its share of the bonds, so a formally empty shell has one too.", "Energies are from the valence-band top, and states are counted down to −12 eV. A shell may have gaps between its marks, so its centre is a mean and needn't be a level. Weight in a distant band can pull a mark far out, and the centre too.", "The shares of the highest filled and the lowest empty state are means over any states that are degenerate with them. Those within 0.3 eV can differ, since a flatter band nearby can outweigh that state.", "The rest of the states lies in shells that aren't named, such as most elements' outer s, or in no orbital, as between the atoms.", "The remaining notes are on the crystal's structure and ground state.", "In a crystal of molecules, the gap in r²SCAN+rVV10 was typically 35 to 45% narrower than by G₀W₀ in our tests."], "caution": "Some of these results are doubtful; see the notes after them.", "structure": {"cell": {"a": 7.244, "b": 8.988, "c": 10.16, "alpha": 67.01, "beta": 89.2, "gamma": 82.59}, "sites": [["C", "2i", 0.0007, 0.2323, 0.4281], ["C", "2i", 0.0136, 0.7904, 0.1898], ["C", "2i", 0.0626, 0.5878, 0.6567], ["C", "2i", 0.0845, 0.9335, 0.1758], ["C", "2i", 0.1255, 0.6446, 0.2615], ["C", "2i", 0.2, 0.231, 0.4777], ["C", "2i", 0.2611, 0.9269, 0.2315], ["C", "2i", 0.2691, 0.372, 0.3515], ["C", "2i", 0.3039, 0.6362, 0.319], ["C", "2i", 0.3101, 0.3682, 0.1017], ["C", "2i", 0.3616, 0.8459, 0.8002], ["C", "2i", 0.3696, 0.3145, 0.2443], ["C", "2i", 0.3738, 0.7786, 0.3035], ["C", "2i", 0.4148, 0.3151, 0.0082], ["C", "2i", 0.4214, 0.7922, 0.9429], ["C", "2i", 0.465, 0.7925, 0.7075], ["H", "2i", 0.0016, 0.8333, 0.6429], ["H", "2i", 0.0037, 0.0508, 0.1166], ["H", "2i", 0.0925, 0.8172, 0.485], ["H", "2i", 0.1224, 0.2064, 0.855], ["H", "2i", 0.183, 0.4528, 0.063], ["H", "2i", 0.196, 0.2623, 0.5715], ["H", "2i", 0.2353, 0.9312, 0.7607], ["H", "2i", 0.2885, 0.1151, 0.5025], ["H", "2i", 0.314, 0.0392, 0.2165], ["H", "2i", 0.3414, 0.8348, 0.0153], ["H", "2i", 0.3684, 0.3593, 0.8969], ["H", "2i", 0.417, 0.8332, 0.5965], ["H", "2i", 0.4768, 0.5478, 0.616], ["H", "2i", 0.5126, 0.7741, 0.3441], ["O", "2i", 0.2205, 0.5142, 0.6771], ["N", "2i", 0.0945, 0.4832, 0.2938], ["N", "2i", 0.3824, 0.4754, 0.389]], "relaxed_in": "r²SCAN+rVV10", "starting_structure": "a measured one from the Crystallography Open Database"}, "values": {"filled_shells": {"C 2p": {"electrons_per_atom": 2.8, "centre_eV": -5.48, "lower_mark_eV": -10.0, "upper_mark_eV": -1.8}, "H 1s": {"electrons_per_atom": 0.7, "centre_eV": -6.37, "lower_mark_eV": -10.6, "upper_mark_eV": -3.7}, "O 2p": {"electrons_per_atom": 4.6, "centre_eV": -4.19, "lower_mark_eV": -7.6, "upper_mark_eV": -1.7}, "N 2p": {"electrons_per_atom": 3.5, "centre_eV": -5.76, "lower_mark_eV": -10.7, "upper_mark_eV": -0.8}}, "shares_within_0.3_eV_of_the_valence_band_top_percent": {"C 2p": 55, "N 2p": 37, "O 2p": 4, "H 1s": 1, "the rest": 4}, "shares_within_0.3_eV_of_the_conduction_band_bottom_percent": {"C 2p": 81, "O 2p": 7, "H 1s": 3, "N 2p": 1, "the rest": 7}, "shares_of_the_highest_filled_state_percent": {"C 2p": 54, "N 2p": 38, "O 2p": 3, "H 1s": 1, "the rest": 4}, "shares_of_the_lowest_empty_state_percent": {"C 2p": 85, "O 2p": 3, "H 1s": 2, "N 2p": 1, "the rest": 9}}, "ground_state": {"method": "r²SCAN+rVV10", "program": "our DFT code", "energy_above_hull_meV_per_atom": 172, "magnetic_order": "none"}, "notes_on_the_results": {"notes": ["What a shell has below the lowest energy that is counted, as in the 2s bands of N, O and F, is left out, so its count can be short. That limit may run through a band here, so the marks and centres of H 1s and N 2p may depend on it."]}, "run_times": {"this_property": ["Our DFT code, r²SCAN+rVV10 single point with density of states (66 atoms, 36 k-points, 336-point k-mesh for the density of states): 2.9 min on 16 vCPUs (Intel Xeon)."]}}